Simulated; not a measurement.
{"formula": "TiAs2O7", "space_group": "C2/c", "property": "Seebeck coefficient against doping and temperature", "of": {"carriers": "holes"}, "method": {"name": "Boltzmann equation at a constant relaxation time, on HSE06's bands with spin–orbit coupling, as our own script fitted them to its levels and r²SCAN's", "program": "The DFT code and BoltzTraP2 26.3.1", "known_error": "In our only tests with gaps over 1 eV in r²SCAN, on three oxides and TiCoSb, whose gaps reach 2.2 eV, it fell short of all 14 measured coefficients, typically by a third. Our checks add no k-points between the lines that a note describes, so a value can occasionally be off by several times what they show, above all where many bands cross near an edge, as in a supercell."}, "notes": ["Each mass is that of one parabolic band with as many holes and the same conductivity or Seebeck coefficient.", "The values without an axis are for grains of all orientations side by side. In so low a symmetry the axes are the conductivity's principal ones, which are found anew at each doping and temperature.", "While one sign of carrier conducts, the coefficient depends on how the relaxation time changes with energy, and not on its length. The second set of values has scattering in proportion to the density of states, which in doped crystals missed measurements by more, nearly always falling short, and sometimes had the wrong sign.", "Doping only moves the Fermi level in the static crystal's bands, which is crude at 10²¹ per cm³. Phonon drag and polarons are left out, and whether the crystal can be so doped or so heated isn't calculated.", "The remaining notes are on the crystal's structure and ground state.", "In a wide-gap oxide of Ti, V, Nb, Ta, Mo or W, the gap in r²SCAN is typically 0 to 15% below the measured edge of absorption, by our tests."], "caution": "Some of these results are doubtful; see the notes after them.", "structure": {"cell": {"a": 6.903, "b": 7.973, "c": 9.459, "beta": 103.96}, "sites": [["Ti", "4a", 0, 0, 0], ["As", "8f", 0.1945, 0.3664, 0.1988], ["O", "4e", 0, 0.4716, 0.25], ["O", "8f", 0.1059, 0.1817, 0.13], ["O", "8f", 0.1296, 0.1607, 0.6466], ["O", "8f", 0.2408, 0.0086, 0.9228]], "relaxed_in": "r²SCAN", "starting_structure": "a measured one from the Crystallography Open Database"}, "values": {"net_doping_per_cm3": [1e+18, 1e+19, 1e+20, 1e+21], "seebeck_coefficient_microvolt_per_K": {"300 K": [681, 483, 287, 113], "600 K": [760, 562, 364, 172], "900 K": [805, 607, 409, 214]}, "seebeck_coefficient_with_scattering_by_density_of_states_microvolt_per_K": {"300 K": [634, 436, 239, 64], "600 K": [713, 515, 317, 127], "900 K": [761, 562, 364, 170]}, "seebeck_coefficient_by_axis_microvolt_per_K": {"best conducting": {"300 K": [682, 484, 288, 110], "600 K": [755, 557, 359, 165], "900 K": [794, 596, 398, 201]}, "second": {"300 K": [675, 477, 282, 114], "600 K": [762, 564, 367, 177], "900 K": [808, 610, 412, 217]}, "third": {"300 K": [698, 500, 305, 129], "600 K": [788, 589, 392, 201], "900 K": [856, 657, 460, 269]}}, "conductivity_over_relaxation_time_1e18_per_ohm_m_s": {"300 K": [0.0077, 0.077, 0.75, 6.2], "600 K": [0.0053, 0.052, 0.52, 4.5], "900 K": [0.0038, 0.038, 0.37, 3.4]}, "conductivity_over_relaxation_time_by_axis_1e18_per_ohm_m_s": {"best conducting": {"300 K": [0.013, 0.13, 1.3, 11], "600 K": [0.0088, 0.088, 0.87, 7.5], "900 K": [0.0061, 0.061, 0.6, 5.4]}, "second": {"300 K": [0.0084, 0.084, 0.82, 6.5], "600 K": [0.0057, 0.057, 0.56, 4.9], "900 K": [0.0042, 0.042, 0.41, 3.8]}, "third": {"300 K": [0.0015, 0.015, 0.15, 1.4], "600 K": [0.0012, 0.012, 0.12, 1.1], "900 K": [0.0011, 0.011, 0.11, 1.0]}}, "fermi_level_below_the_valence_band_top_eV": {"300 K": [-0.15, -0.09, -0.03, 0.06], "600 K": [-0.35, -0.24, -0.11, 0.02], "900 K": [-0.58, -0.41, -0.23, -0.04]}, "conductivity_mass_in_electron_masses": {"300 K": [3.7, 3.7, 3.8, 4.6], "600 K": [5.4, 5.4, 5.4, 6.2], "900 K": [7.5, 7.5, 7.5, 8.3]}, "seebeck_mass_in_electron_masses": {"300 K": [4.3, 4.3, 4.3, 4.2], "600 K": [3.9, 3.9, 3.9, 3.7], "900 K": [3.7, 3.7, 3.7, 3.6]}, "highest_power_factor_over_relaxation_time_1e10_W_per_m_K2_s": {"300 K": 8.8, "600 K": 14, "900 K": 16}, "doping_at_that_power_factor_per_cm3": {"300 K": 5e+20, "600 K": 9e+20, "900 K": 1e+21}, "seebeck_coefficient_at_that_power_factor_microvolt_per_K": {"300 K": 163, "600 K": 184, "900 K": 214}, "gap_of_these_bands_eV": 4.58}, "ground_state": {"method": "r²SCAN", "program": "dft", "energy_above_hull_meV_per_atom": 0, "magnetic_order": "none"}, "notes_on_the_results": {"notes": ["The bands are r²SCAN's, corrected by a fit to HSE06's own levels at 38 k-points. Near the edges the fit misses a point that is left out of it by about 3 meV, on average.", "The bands have a gap of 4.58 eV, against a gap of 3.28 eV in r²SCAN with spin–orbit coupling.", "Within 0.3 eV of their top, the valence bands have maxima at Γ (one valley) and at a point near k = (0.5, 0, −0.1) (2 valleys, 0.30 eV lower). Here k is in the reciprocal axes of the conventional cell. Valleys with a barrier of under 15 meV between them count as one. Where two bands cross, the interpolation can make the crossing look like a valley.", "The sums count the calculated bands' states within 1.2 eV of the band edges, with BoltzTraP2's limit on the Fermi function's argument (fd._FD_XMAX) set to 60. For the second set, our script finds the mean squared velocity at each energy in bins of 0.005 meV, on up to eight randomly shifted k-meshes.", "BoltzTraP2 interpolated the bands from 572 k-points that symmetry leaves distinct, and misses further points near the edges by about 1 meV. The crystal's lattice planes lie up to 9.2 Å apart, so each k-point near a band edge was put on a line of 12 across the zone, at right angles to those planes. As a check, the sums were repeated with lines of half as many, and with a Fourier series that is smoother from one line to the next, each time with other random shifts. That changes the given tables of Seebeck coefficients and conductivities by 5% or less, with a coefficient's size taken as at least 86 μV/K and at most 500.", "The highest power factor is sought among the dopings of 10¹⁷ to 10²¹ per cm³ that give the coefficient the carriers' own sign, and leave the Fermi level within 0.5 eV of the gap. At 900 K it is still rising at one of those limits."]}, "run_times": {"this_property": ["r²SCAN+SOC single point with band energies, 10 runs (20 atoms, 45 k-points): from 12 s (bands at 8 k-points) to 3.8 min (bands at 82 k-points) on 16 vCPUs, summing to 12 min.", "Gaussian-process model of a hybrid's correction to the bands, 3 runs: 1 to 2 s each on 4 vCPUs (AMD EPYC), summing to 5 s.", "HSE06+SOC single point with band energies, 3 runs (20 atoms, 18 k-points, light settings): from 92 s (bands at 9 k-points) to 98 s (bands at 12 k-points) on 32 vCPUs (AMD EPYC), summing to 4.7 min.", "BoltzTraP2, band interpolation and Boltzmann transport, 3 runs (20 atoms, 20 bands): from 21 s to 23 s (both of those: 572 irreducible k-points) on 4 vCPUs, summing to 66 s.", "BoltzTraP2, band interpolation and search for valleys (20 atoms, 20 bands, 169 irreducible k-points): 2 s on 4 vCPUs (Intel Xeon).", "Together these used 5.7 vCPU-hours."]}}